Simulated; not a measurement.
{"formula": "AgInO2", "space_group": "R-3m", "property": "self-trapping of a carrier as a small polaron", "of": {"carrier": "electron"}, "method": {"name": "r²SCAN supercell at one k-point, searched from several distortions in PBEsol, with the carrier's self-interaction avoided by taking its energy from an orbital of the distorted, neutral cell and its forces from a run with a twentieth of it", "program": "VASP 6.6.1, with our DFT code for the permittivities", "known_error": "In 34 cases in oxides and halides, of which only three were free holes, it agreed with measurement on whether a carrier traps itself."}, "notes": ["A starting distortion around a single atom was calculated for In and Ag, and for no other element.", "The remaining notes are on the crystal's structure and ground state.", "r²SCAN puts Cu's and Ag's filled d levels too high, so such a compound's gap is typically 0.8 to 1.5 eV too narrow, and can close."], "structure": {"cell": {"a": 3.284, "c": 18.951}, "sites": [["Ag", "3a", 0, 0, 0], ["In", "3b", 0, 0, 0.5], ["O", "6c", 0, 0, 0.11]], "relaxed_in": "r²SCAN", "starting_structure": "a measured one from the Crystallography Open Database"}, "values": {"trapping_energy_eV": 0.0}, "ground_state": {"method": "r²SCAN", "program": "our DFT code", "energy_above_hull_meV_per_atom": 0, "magnetic_order": "none"}, "notes_on_the_results": {"notes": ["The supercell has 64 atoms, and its images lie 9.9 Å apart. In that cell, at one k-point, VASP relaxed three starting distortions with PBEsol, in which none bound the electron, and then the likeliest of them with r²SCAN. In r²SCAN, at that k-point, the undistorted cell's lowest empty orbital is 38% on Ag, 35% on O and 27% on In, counting only what lies within spheres about the atoms, which would miss much of it if it is s-like.", "No self-trapped electron was found. From the likeliest starting structure it spread through the cell in both functionals, even when the forces that it exerts on the atoms were artificially increased. So the trapping energy is given as 0. A large polaron, wider than the cell, isn't ruled out."]}, "run_times": {"this_property": ["Our DFT code, r²SCAN single point (4 atoms, 196 k-points): 3 s on 4 vCPUs (AMD EPYC).", "Our DFT code, r²SCAN DFPT Γ-point phonons, permittivity and Born charges with their ground state (4 atoms, 256 k-points, 256-point k-mesh for the field's response in a reduced basis): 5.4 min on 4 vCPUs (Intel Xeon)."]}}